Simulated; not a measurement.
{"series": "On the (110) face of a rutile dioxide, a metal atom takes 2 CH₃COO", "what_changes": "the compound", "about": "These values are gathered from the members' own records, and the series may have further members that aren't given here. A pair of members is compared in the methods that have both. The methods disagree on it if two put it in opposite orders, each by more than any stated margin, and it's otherwise too close to tell if one is within that margin. Signs are counted likewise. A percentage is null where the mean size is within the margin. Agreement between methods doesn't show that they're right.", "quantities": [{"quantity": "the energy to take up the last ligand from its acid, in eV", "methods_and_checks": ["A model of a step in thermal atomic layer etching. Materials and reagents are varied systematically, so this pair needn't be a known or workable etch. Each value is the energy of its equation's right side less the left, so a large positive one is a very unfavourable step. What isn't in square brackets is a gas. Each gas is the one written molecule, though some would condense or form dimers, as those of Al and Ga do strongly. Plane-wave PAW DFT, with no zero-point terms. Learned potentials proposed the structures, r²SCAN+rVV10 converged them, and any other method is a single point on those. RPBE has no dispersion term, so can put a state that dispersion binds, as it does a large adsorbed molecule, far too high. This sort missed our check against whether acetylacetone etches oxide powders continuously, a little or not at all, which tests only an order. Over 9 cases, the energy of an atom's whole removal from one flat face in r²SCAN+rVV10 put 7 of 20 like pairs (35%) in the measured order, where the mark was 75% and chance gives 50%. So these energies alone don't tell which oxides an acid etches. No other acid was tested. Split afterwards, 4 of 6 pairs of one valence were right, but only 3 of the other 14. The likely reason is that these energies lack the entropy of the gas that is used up, and so favour a metal that takes more ligands. With two or more ligands on the atom, one search alone can miss a far lower form. "], "members": [{"member": "SnO₂", "note": "[Sn with 1 CH₃COO, 1 H] + CH₃COOH → [Sn with 2 CH₃COO, 2 H]. By a learned potential, the surface with 2 CH₃COO on its Sn atom and 2 H on its O atoms is metastable by about 0.5 eV. Its own record lists a doubt.", "r²SCAN+rVV10": -1.94, "HSE06-D3(BJ)": -1.77, "rev-vdW-DF2": -1.58, "RPBE": -0.44, "ωB97M-V": -1.98}, {"member": "TiO₂", "note": "[Ti with 1 CH₃COO, 1 H] + CH₃COOH → [Ti with 2 CH₃COO, 2 H]. By a learned potential, the surface with 2 CH₃COO on its Ti atom and 2 H on its O atoms is metastable by about 1.2 eV. Its own record lists a doubt.", "r²SCAN+rVV10": -0.93, "HSE06-D3(BJ)": -0.77, "rev-vdW-DF2": -0.71, "ωB97M-V": -0.9}]}]}